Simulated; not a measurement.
{"material": "amorphous Ho₀.₆Ge₀.₄O₁.₇ on 4H-SiC", "family": "amorphous insulators on GaN and silicon carbide", "design": {"channel": "4H-SiC", "host": "Ho", "guest": "Ge", "share": 0.4, "nitrogen": 0}, "what": "one cell of amorphous Ho₀.₆Ge₀.₄O₁.₇", "formula": "Ho24Ge16O68", "method": "Quenched from the melt with the learned potential PET-MAD, which also gave the vibrations, and relaxed with its cell in r²SCAN (our DFT code). The gap with vibrations is from one snapshot, so its difference from the gap at rest is noisy. A gap is at Γ. It passes over one filled level for every 20 anions, and up to as many empty ones that are spread over fewer than ten atoms. The optical permittivity is from r²SCAN in VASP.", "check_against_measurements": {"summary": "Barriers for holes were compared with 18 photoemission values from three groups, mostly of simple oxides on GaN. A change of insulator within one group's values was 0.63 eV off, against 1.03 eV for predicting no change, but among the metal oxides alone it was hardly better than predicting no change. Barriers for electrons failed the same check (1.6 eV off, no better than no change), and oxynitrides, the interface's own dipole and the other properties are unchecked.", "properties": {"barrier for holes": {"bar": "missed, with an error in a change of 0.63 eV, where 0.5 was allowed and predicting no change gives 1.03", "least_change_taken_as_resolved": "0.65 eV"}}, "failed": {"barrier for electrons": "an error in a change of 1.63 eV, against a bar of 0.50 and 1.60 for predicting no change"}}, "known_limit": "Against 12 measured cases on GaN and SiC, ten of this method's conduction edges were within about 0.8 eV, as often high as low. MgO's was about 3 eV too low, and that of an oxide of Al and Ti 1.5 eV too high. So a change in the barrier for electrons between insulators was no better than predicting none. Where our DFT code holds a lanthanide's 4f shell in the core, it uses pslibrary's PAW files with an added f projector. That projector was set by agreement with VASP, so a repeat in VASP isn't wholly independent.", "caveats": ["The learned potential treated Ho as Y. DFT has Ho with its 4f shell in the core, so the edges leave out any 4f levels.", "By our own rule, a cell is partly crystallised if its cations' strongest Bragg peak is over half a perfect crystal's. Glassy ones have 0.15 to 0.4 of it, and some lie between.", "The hybrid's gaps of these glasses can miss those of real films by about 2 eV either way. Silica's is 9.9 eV against a measured 8.9 (Afanas'ev and Stesmans, 2000), and MgO's barriers on GaN are 2.3 eV for holes and 0.1 for electrons, against a measured 1.2 and 2.8 (Supardan and colleagues, 2019)."], "quench_ps": 14.1, "partly_crystallised": false, "density_g_cm3": 6.967, "optical_permittivity_zz": 3.443, "gap_ev": {"r2scan": 3.456, "hse06": 4.522, "dielectric_dependent_pbe0": 5.651, "dielectric_dependent_pbe0_with_vibrations": 5.467}, "cations": {"Ge": {"anions_around": 4.25, "median_bond_angstrom": 1.766}, "Ho": {"anions_around": 6.875, "median_bond_angstrom": 2.302}}, "largest_force_left_ev_angstrom": 0.023, "structure_from_learned_potential": {"lattice_angstrom": [[11.51, 0.0, 0.0], [0.0, 11.51, 0.0], [0.0, 0.0, 11.51]], "sites_fractional": [["Ho", 0.8752, 0.5182, 0.7617], ["O", 0.8096, 0.1823, 0.4959], ["O", 0.0396, 0.1395, 0.9982], ["Ho", 0.6463, 0.7498, 0.8004], ["Ge", 0.6211, 0.9291, 0.0356], ["Ho", 0.9684, 0.3085, 0.0035], ["O", 0.5443, 0.6448, 0.2535], ["Ho", 0.4265, 0.7886, 0.2504], ["Ge", 0.4816, 0.1684, 0.2695], ["O", 0.7165, 0.1409, 0.7147], ["Ge", 0.2788, 0.53, 0.3232], ["O", 0.5672, 0.8967, 0.6963], ["O", 0.323, 0.8448, 0.6144], ["Ge", 0.9276, 0.9229, 0.8032], ["Ge", 0.1737, 0.2059, 0.6123], ["Ge", 0.6523, 0.5579, 0.6088], ["Ho", 0.3908, 0.9273, 0.7842], ["O", 0.143, 0.9946, 0.1564], ["Ho", 0.8982, 0.7811, 0.543], ["O", 0.8276, 0.222, 0.1026], ["O", 0.1475, 0.4861, 0.3914], ["O", 0.5305, 0.0135, 0.9478], ["O", 0.2954, 0.5251, 0.6195], ["Ho", 0.9181, 0.0304, 0.1181], ["O", 0.3442, 0.6483, 0.3925], ["O", 0.3316, 0.7581, 0.0825], ["Ge", 0.0786, 0.6032, 0.9549], ["O", 0.1578, 0.2715, 0.7512], ["O", 0.4465, 0.757, 0.8653], ["O", 0.8963, 0.3353, 0.8252], ["O", 0.2256, 0.5443, 0.1811], ["O", 0.2326, 0.936, 0.8944], ["O", 0.4718, 0.0317, 0.3337], ["O", 0.041, 0.2456, 0.5487], ["Ho", 0.7072, 0.7494, 0.2697], ["O", 0.9137, 0.1225, 0.3034], ["O", 0.7203, 0.4144, 0.4594], ["O", 0.2778, 0.9026, 0.3301], ["O", 0.9687, 0.8948, 0.9512], ["Ge", 0.5861, 0.9828, 0.4237], ["O", 0.545, 0.2711, 0.8722], ["O", 0.9661, 0.9479, 0.4565], ["O", 0.7667, 0.6589, 0.6455], ["Ho", 0.6661, 0.187, 0.9914], ["Ho", 0.1694, 0.9138, 0.5078], ["O", 0.6765, 0.3957, 1.0], ["O", 0.9837, 0.827, 0.7036], ["Ho", 0.1547, 0.1013, 0.856], ["O", 0.3747, 0.4135, 0.2908], ["Ge", 0.8498, 0.491, 0.4345], ["O", 0.5772, 0.8771, 0.1725], ["O", 0.5523, 0.8347, 0.4216], ["Ge", 0.2367, 0.0376, 0.2687], ["O", 0.9004, 0.4679, 0.0898], ["O", 0.7694, 0.9412, 0.5494], ["Ho", 0.4399, 0.7159, 0.5516], ["O", 0.0789, 0.5233, 0.7449], ["O", 0.2096, 0.6693, 0.9011], ["O", 0.9753, 0.0649, 0.7722], ["O", 0.2847, 0.2802, 0.5345], ["O", 0.9301, 0.5006, 0.564], ["O", 0.3321, 0.1651, 0.2174], ["Ge", 0.367, 0.394, 0.5941], ["O", 0.1198, 0.4565, 0.9827], ["O", 0.8523, 0.8483, 0.1788], ["O", 0.181, 0.0586, 0.639], ["O", 0.7462, 0.6282, 0.1304], ["O", 0.5647, 0.2515, 0.3698], ["Ho", 0.0507, 0.2503, 0.3567], ["Ho", 0.6363, 0.2617, 0.5596], ["Ho", 0.1132, 0.5706, 0.5657], ["Ho", 0.2276, 0.4469, 0.8179], ["O", 0.3569, 0.116, 0.7792], ["O", 0.7193, 0.5883, 0.8687], ["Ge", 0.6829, 0.9961, 0.6685], ["Ho", 0.2716, 0.3594, 0.1225], ["O", 0.5358, 0.612, 0.6988], ["Ge", 0.3597, 0.6745, 0.957], ["O", 0.745, 0.0205, 0.0407], ["Ge", 0.8484, 0.042, 0.4327], ["O", 0.9208, 0.3976, 0.335], ["O", 0.081, 0.7412, 0.5071], ["O", 0.4992, 0.4027, 0.5304], ["Ge", 0.748, 0.4799, 0.1029], ["Ho", 0.034, 0.5178, 0.2169], ["O", 0.6784, 0.8032, 0.9741], ["Ho", 0.9011, 0.2116, 0.6862], ["O", 0.578, 0.1902, 0.1561], ["O", 0.8463, 0.6357, 0.3808], ["O", 0.0505, 0.6801, 0.0876], ["O", 0.3958, 0.5264, 0.9445], ["O", 0.101, 0.3308, 0.1869], ["O", 0.2977, 0.2807, 0.9471], ["O", 0.7734, 0.9149, 0.7822], ["Ho", 0.7512, 0.2439, 0.2773], ["O", 0.5992, 0.6125, 0.4784], ["O", 0.6863, 0.426, 0.6858], ["O", 0.7163, 0.0193, 0.3442], ["Ho", 0.5547, 0.4787, 0.3458], ["Ho", 0.8527, 0.7418, 0.0239], ["Ge", 0.4031, 0.2389, 0.8448], ["O", 0.5808, 0.0696, 0.55], ["O", 0.9499, 0.6396, 0.8891], ["O", 0.3947, 0.3635, 0.7446], ["Ho", 0.1591, 0.8488, 0.0365], ["O", 0.6946, 0.419, 0.2308], ["O", 0.1681, 0.1008, 0.3873], ["Ho", 0.5749, 0.4689, 0.8555]]}, "structure_after_r2scan": {"lattice_angstrom": [[11.42, -0.372, -0.02], [-0.372, 11.144, -0.114], [-0.02, -0.114, 11.642]], "sites_fractional": [["Ho", 0.8788, 0.5251, 0.754], ["O", 0.8095, 0.1875, 0.4951], ["O", 0.0375, 0.1479, 0.9939], ["Ho", 0.6461, 0.7439, 0.7956], ["Ge", 0.6198, 0.9196, 0.0327], ["Ho", 0.9655, 0.3158, 0.0014], ["O", 0.5318, 0.6375, 0.2558], ["Ho", 0.421, 0.7861, 0.2571], ["Ge", 0.4834, 0.1626, 0.2653], ["O", 0.7159, 0.1383, 0.7095], ["Ge", 0.2806, 0.5302, 0.3324], ["O", 0.56, 0.8787, 0.6836], ["O", 0.3166, 0.8415, 0.6156], ["Ge", 0.9226, 0.9185, 0.8019], ["Ge", 0.169, 0.2044, 0.6105], ["Ge", 0.6488, 0.5411, 0.6006], ["Ho", 0.3848, 0.9219, 0.7848], ["O", 0.1311, 0.0026, 0.1549], ["Ho", 0.8965, 0.7786, 0.5384], ["O", 0.8292, 0.2262, 0.1052], ["O", 0.1463, 0.4779, 0.3978], ["O", 0.5309, 0.0029, 0.9449], ["O", 0.3041, 0.5302, 0.6261], ["Ho", 0.9204, 0.033, 0.1153], ["O", 0.3383, 0.6563, 0.4089], ["O", 0.3369, 0.7734, 0.0816], ["Ge", 0.083, 0.6045, 0.96], ["O", 0.1562, 0.2729, 0.7493], ["O", 0.4481, 0.7509, 0.8608], ["O", 0.8962, 0.3408, 0.8259], ["O", 0.2306, 0.5647, 0.1946], ["O", 0.2303, 0.9386, 0.8941], ["O", 0.4715, 0.0204, 0.3268], ["O", 0.0392, 0.2473, 0.5472], ["Ho", 0.7034, 0.7536, 0.2651], ["O", 0.9198, 0.1289, 0.3035], ["O", 0.7177, 0.4314, 0.4749], ["O", 0.2646, 0.9008, 0.3195], ["O", 0.9639, 0.8948, 0.9479], ["Ge", 0.5864, 0.9815, 0.4173], ["O", 0.5445, 0.2633, 0.8745], ["O", 0.967, 0.9507, 0.4554], ["O", 0.7652, 0.6524, 0.6412], ["Ho", 0.664, 0.1824, 0.9919], ["Ho", 0.1773, 0.9141, 0.5014], ["O", 0.676, 0.3921, 0.0047], ["O", 0.9718, 0.8143, 0.7063], ["Ho", 0.1515, 0.1038, 0.8559], ["O", 0.3686, 0.4127, 0.2903], ["Ge", 0.8538, 0.4991, 0.4341], ["O", 0.5776, 0.8691, 0.1696], ["O", 0.5492, 0.8286, 0.4166], ["Ge", 0.2296, 0.0417, 0.267], ["O", 0.9028, 0.4793, 0.0964], ["O", 0.768, 0.9375, 0.5438], ["Ho", 0.4504, 0.7218, 0.5629], ["O", 0.0831, 0.5262, 0.7392], ["O", 0.2158, 0.6704, 0.9019], ["O", 0.9723, 0.0667, 0.7699], ["O", 0.2875, 0.2816, 0.5401], ["O", 0.9384, 0.5147, 0.5597], ["O", 0.3362, 0.1602, 0.212], ["Ge", 0.3751, 0.3983, 0.605], ["O", 0.1255, 0.4562, 0.981], ["O", 0.8512, 0.8481, 0.1712], ["O", 0.1717, 0.0538, 0.6355], ["O", 0.7327, 0.6268, 0.1303], ["O", 0.5678, 0.2487, 0.3699], ["Ho", 0.0624, 0.2661, 0.3587], ["Ho", 0.6398, 0.2559, 0.5605], ["Ho", 0.1256, 0.5814, 0.5677], ["Ho", 0.2272, 0.4529, 0.8145], ["O", 0.3537, 0.1122, 0.7714], ["O", 0.7317, 0.5919, 0.8686], ["Ge", 0.6804, 0.9878, 0.6605], ["Ho", 0.2716, 0.3832, 0.1107], ["O", 0.5389, 0.5952, 0.7011], ["Ge", 0.3639, 0.6771, 0.9645], ["O", 0.7466, 0.0191, 0.036], ["Ge", 0.8545, 0.0463, 0.4306], ["O", 0.9167, 0.3983, 0.3371], ["O", 0.0777, 0.7448, 0.5012], ["O", 0.5061, 0.3977, 0.5367], ["Ge", 0.7487, 0.4751, 0.1127], ["Ho", 0.037, 0.5287, 0.2245], ["O", 0.6754, 0.7925, 0.9705], ["Ho", 0.902, 0.2142, 0.6875], ["O", 0.586, 0.1811, 0.1574], ["O", 0.8461, 0.6431, 0.3758], ["O", 0.0582, 0.6847, 0.0903], ["O", 0.3881, 0.5223, 0.9661], ["O", 0.1013, 0.346, 0.1855], ["O", 0.292, 0.2729, 0.9472], ["O", 0.767, 0.9128, 0.776], ["Ho", 0.7569, 0.2382, 0.2767], ["O", 0.5895, 0.6129, 0.4815], ["O", 0.6872, 0.4144, 0.6919], ["O", 0.7193, 0.0186, 0.3409], ["Ho", 0.5532, 0.4744, 0.3483], ["Ho", 0.8472, 0.7314, 0.0183], ["Ge", 0.3989, 0.2382, 0.8459], ["O", 0.5769, 0.062, 0.5468], ["O", 0.9561, 0.6331, 0.8936], ["O", 0.3987, 0.3708, 0.7544], ["Ho", 0.1648, 0.8554, 0.0408], ["O", 0.6977, 0.4166, 0.2417], ["O", 0.1709, 0.1112, 0.3857], ["Ho", 0.5848, 0.4623, 0.855]]}, "run_times": ["r²SCAN and HSE06 on the channel's crystal in our DFT code (8 atoms): 8 s on 16 vCPUs (Intel Xeon).", "melt, quench and vibrations of the glass with PET-MAD, 6 runs (108 atoms): 1,065 to 2,475 s each on 4 vCPUs (AMD EPYC, Intel Xeon).", "r²SCAN relaxation of the glass in our DFT code, 6 runs (108 atoms): 215 to 814 s each on 16 vCPUs (Intel Xeon).", "levels of the glass in our DFT code, once with HSE06 and twice with dielectric-dependent PBE0, 6 runs (108 atoms): 336 to 1,143 s each on 16 vCPUs (AMD EPYC, Intel Xeon).", "melt and quench of the insulator on the channel with PET-MAD, 10 runs (280 atoms): 883 to 1,682 s each on 16 vCPUs (AMD EPYC, Intel Xeon).", "r²SCAN relaxation of the stack in our DFT code, 10 runs (376 atoms): 383 to 910 s each on 16 vCPUs (Intel Xeon)."]}